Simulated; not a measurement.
{"formula": "BaMg2Zn4Al", "space_group": "R-3m", "property": "relaxed structure and formation energy", "method": {"name": "r²SCAN", "program": "dft", "known_error": "On alloys and other crystals with few anions or none in our tests, it missed measured formation enthalpies by 0.05 eV per atom and volumes by 1.5% on average. Its competing phases and elements may have used any of our builds. Put on one zero, their energies agreed within 0.13 meV per atom in nine of ten, but about one magnetic run in fifty ended in another state."}, "notes": ["A learned potential took the relaxation's first steps, and DFT finished it. No distortion of lower symmetry was looked for, except any that an order of spins or orbitals brings, so the crystal may be unstable against one.", "The hull is built from a list of measured and predicted phases of these elements, in the same method. Most of those were relaxed by a learned potential and then loosely by DFT, which in a few left the potential's cell as it was.", "The states at the Fermi level are averaged over about 0.1 eV.", "A label such as Zn1 counts that element's sites, in the structure's order.", "Our list of phases has no other structure of this formula, so none was compared."], "values": {"formation_energy_eV_per_atom": -0.09, "energy_above_hull_meV_per_atom": 130, "cohesive_energy_eV_per_atom": 1.96, "band_gap_eV": 0.0, "states_at_fermi_level_per_eV_per_atom": 0.42, "unenhanced_sommerfeld_coefficient_mJ_per_K2_per_mol_of_atoms": 0.99, "density_g_per_cm3": 4.51, "volume_Å3_per_atom": 21.85, "magnetic_order": "none", "dimensions_of_bonding": 3, "is_polar": false, "nearest_neighbours_Å": {"Zn–Al": 2.64, "Mg–Zn": 2.7, "Ba–Zn": 3.49}, "neighbours": {"Ba": "8 Zn (6 at 3.49 and 2 at 3.79 Å)", "Mg": "7 Zn (3 at 2.70, 3 at 2.71 and 1 at 3.05 Å) and 3 Al at 3.21 Å", "Zn1": "4 Mg (3 at 2.70 and 1 at 3.05 Å), 3 Al at 2.85 Å, 3 Zn at 2.99 Å and 1 Ba at 3.79 Å [3 more Zn at 3.50 Å]", "Zn2": "1 Al at 2.64 Å, 3 Mg at 2.71 Å, 3 Zn at 2.99 Å and 3 Ba at 3.49 Å", "Al": "8 Zn (2 at 2.64 and 6 at 2.85 Å) and 6 Mg at 3.21 Å"}, "lowest_mixture_of_other_formulas": [{"formula": "Ba2Zn9Al", "space_group": "C2", "share_of_atoms": 0.313, "formation_energy_eV_per_atom": -0.272, "structure_is_from": "our own calculations"}, {"formula": "BaMg4Zn9", "space_group": "I4/mcm", "share_of_atoms": 0.305, "formation_energy_eV_per_atom": -0.204, "structure_is_by_analogy": true}, {"formula": "BaMg9Zn2", "space_group": "I4_1/amd", "share_of_atoms": 0.217, "formation_energy_eV_per_atom": -0.113, "structure_is_from": "Alexandria"}, {"formula": "BaZnAl3", "space_group": "I4mm", "share_of_atoms": 0.165, "formation_energy_eV_per_atom": -0.29, "structure_is_by_analogy": true}], "energy_above_that_mixture_meV_per_atom": 130}, "structure": {"cell": {"a": 4.512, "c": 29.748}, "sites": [["Ba", "3a", 0, 0, 0], ["Mg", "6c", 0, 0, 0.2298], ["Zn", "6c", 0, 0, 0.1274], ["Zn", "6c", 0, 0, 0.4113], ["Al", "3b", 0, 0, 0.5]], "relaxed_in": "r²SCAN", "before_relaxation": {"source": "a calculated one from the Alexandria database", "space_group": "R-3m", "cell": {"a": 4.578, "c": 29.773}, "sites": [["Ba", "3a", 0, 0, 0], ["Mg", "6c", 0, 0, 0.2315], ["Zn", "6c", 0, 0, 0.1311], ["Zn", "6c", 0, 0, 0.4093], ["Al", "3b", 0, 0, 0.5]]}}, "notes_on_the_results": {"notes": ["The formation energy is relative to bcc Ba, hcp Mg, hcp Zn and fcc Al.", "No lower state came from starting with parallel spins."]}, "run_times": {"relaxation_and_ground_state": ["The learned potential PET-MAD, first guess at the structure, which DFT may not use (8 atoms): 14 s on 4 vCPUs (AMD EPYC).", "r²SCAN single point, 5 runs (8 atoms): from 8 s (242 k-points, light settings) to 24 s (242 k-points, spin-polarised, light settings) on 4 vCPUs (Intel Xeon), summing to 71 s.", "r²SCAN relaxation, 2 runs (8 atoms): 8 s (578 k-points, 6 steps) and 12 s (256 k-points, 5 steps) on 16 vCPUs.", "r²SCAN single point with band energies (8 atoms, 338 k-points, bands at 156 k-points): 11 s on 16 vCPUs (Intel Xeon).", "Together these used 14 vCPU-minutes."]}}